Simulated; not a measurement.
{"formula": "HgIn2ThI6", "space_group": "R3", "property": "electric field gradients and quadrupole couplings", "method": {"name": "r²SCAN+rVV10", "program": "dft", "known_error": "These runs use's own PAW data, which differ from the ground state's."}, "notes": ["The gradients are for atoms at rest. Vzz is the tensor's principal value of largest size. A coupling is the size of eQVzz/h, for the isotope's tabulated quadrupole moment Q (Stone, IAEA, INDC(NDS)-0833, 2021). A site's number counts its element's sites in the structure's order.", "Spin–orbit coupling is left out, which can move the gradients at and beside Hg, In, Th and I. In our tests it moved some heavy elements' by next to nothing, and Bi's in Bi₂Se₃ by over half.", "We haven't compared a gradient at Hg and Th with measurement, so the known error doesn't cover it.", "The remaining notes are on the crystal's structure and ground state.", "The gap of a halide in r²SCAN+rVV10 is typically 25 to 35% too narrow, by our tests."], "values": {"sites": {"Hg": {"Vzz_1e21_V_per_m2": -1.25, "asymmetry": 0.0, "Vzz_axis": "along c (towards a neighbouring In)", "isotope": "201Hg", "quadrupole_coupling_size_MHz": 11.7, "highest_NQR_line_MHz": 5.83}, "In1": {"Vzz_1e21_V_per_m2": -1.38, "asymmetry": 0.0, "isotope": "115In", "quadrupole_coupling_size_MHz": 25.8, "highest_NQR_line_MHz": 4.3}, "In2": {"Vzz_1e21_V_per_m2": -2.7, "asymmetry": 0.0, "isotope": "115In", "quadrupole_coupling_size_MHz": 50.3, "highest_NQR_line_MHz": 8.39}, "Th": {"Vzz_1e21_V_per_m2": 4.07, "asymmetry": 0.0, "isotope": "229Th", "quadrupole_coupling_size_MHz": 306, "highest_NQR_line_MHz": 91.9}, "I1": {"Vzz_1e21_V_per_m2": -16.0, "asymmetry": 0.79, "isotope": "127I", "quadrupole_coupling_size_MHz": 267, "highest_NQR_line_MHz": 73.1}, "I2": {"Vzz_1e21_V_per_m2": -14.3, "asymmetry": 0.5, "isotope": "127I", "quadrupole_coupling_size_MHz": 238, "highest_NQR_line_MHz": 68.2}}}, "structure": {"cell": {"a": 8.275, "c": 23.707}, "sites": [["Hg", "3a", 0, 0, 0], ["In", "3a", 0, 0, 0.1409], ["In", "3a", 0, 0, 0.6713], ["Th", "3a", 0, 0, 0.4999], ["I", "9b", 0.0118, 0.3938, 0.0909], ["I", "9b", 0.051, 0.7167, 0.2383]], "relaxed_in": "r²SCAN+rVV10", "starting_structure": "a calculated one from the Alexandria database"}, "ground_state": {"method": "r²SCAN+rVV10", "program": "dft", "energy_above_hull_meV_per_atom": 91, "magnetic_order": "none"}, "run_times": {"this_property": ["r²SCAN+rVV10 single point with electric field gradients (10 atoms, 98 k-points): 33 s on 4 vCPUs (Intel Xeon)."]}}